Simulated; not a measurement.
{"material": "A free film of antipolar orthorhombic (Pbca) Hf0.5Zr0.5O2 with (001) faces, 6 layers of cations thick, at its crystal's own lattice, bare, doped with 1 × (2 La for Hf and 1 O vacancy) in the cell", "series": ["A free film of Hf0.5Zr0.5O2, 6 layers of cations thick, with 4 in each, at its crystal's own lattice, doped with 1 × (2 La for Hf and 1 O vacancy) in the cell. What changes is the phase and its face.", "A free film of a compound in the phase antipolar orthorhombic (Pbca) with (001) faces, 6 layers of cations thick, at its crystal's own lattice, bare, doped with 1 × (2 La for the host's cation and 1 O vacancy) in the cell. What changes is the compound.", "A free film of antipolar orthorhombic (Pbca) Hf0.5Zr0.5O2 with (001) faces, 6 layers of cations thick, at its crystal's own lattice, bare, doped with 1 × (a dopant's neutral group) in the cell. What changes is the dopant."], "method": "Plane-wave PAW DFT in VASP 6.6.1, with static nuclei and a 600 eV cutoff, on a neutral periodic film of Zr12Hf10La2O47 with 14 Å of vacuum and a dipole correction. It was cut from the crystal's r²SCAN+rVV10 structure (indexed on a cell of 10.024, 5.238 and 5.063 Å at 90.0°, 90.0° and 90.0°), with a face of 5.238 × 10.024 Å at 90.0°. Hf and Zr fill alternate planes, which cross the film. Energies are on a 2×1 k-mesh that is shifted off Γ. Levels are on a 2×2 one with Γ, which can miss a band's edge, and so are HSE06's energies, as differences from r²SCAN+rVV10's. One-shot HSE06 is HSE06's energy and levels on r²SCAN+rVV10's orbitals, without self-consistency. There is no vibrational energy, substrate or electrode. The cell has 24 cation sites, 4 in each layer, so the dopants aren't dilute. At each depth the learned potential PET-MAD, with an electrostatic term of ours, searched their sites and surroundings, from the undoped film's r²SCAN+rVV10 structure. Both faces are grooved, as each outer plane has only half of its cations, in ridges. The layers here are equal groups of cations in order of height, so the top one is the ridge and half of the plane under it, and the second has the rest of that plane and half of the next. The middle has that one's other half, so a dopant there can lie as near a face as one in the second layer. Depths count from halfway up the ridge. The dopants stay in the named layers of cations, or for an anion beside them, and anything that only balances their charge may lie about a layer further. The middle is only 2 layers under a face's, so it isn't the bulk. It is both central layers, which dopants may share, so the sign of the vacuum's step there can depend on which the search took. A dopant may also take a Zr's place, and that Zr then takes a nearby Hf's in its layer. r²SCAN+rVV10 relaxed the lowest few, with every atom free and steps from PET-MAD, and the other functionals' values are single points on the lowest that keeps the phase, or failing that the lowest. For the solution energy the undoped film takes up 2 cations of hexagonal La2O3 and gives off 2 cations of monoclinic HfO2. By our own mark, a doped film keeps its phase if the bonds of the half of its cations that lie furthest from the dopants are, as vectors, within 0.16 Å of the undoped film's on average.", "known_errors": ["r²SCAN+rVV10's segregation energies, against 4 estimated from annealed surfaces (Y in ZrO2 and Al2O3, Ca in MgO and Mg in Al2O3): 143% off on average (our mark is 50%), and 3 are too large in size; 4 of 4 have the right sign. This missed our marks. Their trends across dopants, and the solution energies, are unchecked.", "The crystals' ionisation energies in HSE06, one-shot or self-consistent, against 9 from photoemission on oxides and GaN: 7% off on average (our mark is 10%), and 3 are too large in size; the changes between them are 71% off (mark 50%), and 24 of 27 go the right way. This missed our marks.", "A search with twice the effort, from another seed, found a lower form, by over 0.05 eV a cell, in 3 of 35 of the dopants' depths that keep their phase. The largest gain was 1.05 eV a cell, or 70% of their mean solution energy.", "In PBEsol, Quantum ESPRESSO's energies for each area differ from VASP's by 1.1% on average, in 82 of our bare films.", "On average over the 306 of our bare Hf0.5Zr0.5O2 films that had both, one-shot HSE06 differs from self-consistent HSE06 by 0.2% in the energy for each area, +0.05 eV (+0.6%) in the ionisation energy and +0.13 eV (+2.4%) in the gap.", "A dopant's own empty level may be further off. One-shot gaps are wider than self-consistent ones by 10% in TiO2, 32% in CeO2, and within 5% of them in our other compounds that had both.", "A doped film often has several nearly tied forms, and which is lowest can change the vacuum's step by 1 eV, or as much as its whole size."], "doubts": ["Some of these results are doubtful; see the notes after them."], "thickness_at_the_crystal's_density_nm": 1.52, "segregation_energy_eV_per_La": {"about": "The film's energy with the dopants there, over that with them in its middle.", "in the top layer": {"r²SCAN+rVV10": -1.116, "r²SCAN": -1.042, "PBEsol": -0.949, "LDA": -1.023, "one-shot HSE06": -0.964, "methods_agree_on_the_sign": "yes"}, "in the second layer": {"r²SCAN+rVV10": -0.353, "r²SCAN": -0.375, "PBEsol": -0.208, "LDA": -0.076, "one-shot HSE06": -0.346, "methods_agree_on_the_sign": "yes"}}, "about_the_edges": "Against the vacuum beside each face. The film's own edges are its last filled and first empty levels, wherever in the film they lie.", "the_undoped_film's_own_edges_eV": {"r²SCAN+rVV10": {"top": {"ionisation_energy": 7.1, "electron_affinity": 3.23}, "bottom": {"ionisation_energy": 7.1, "electron_affinity": 3.23}, "gap": 3.87}, "one-shot HSE06": {"top": {"ionisation_energy": 7.85, "electron_affinity": 2.8}, "bottom": {"ionisation_energy": 7.85, "electron_affinity": 2.8}, "gap": 5.05}}, "about_the_sites": "Coordinations are Hoppe's effective ones, with their weighted bond lengths, and charges are Bader's. A vacancy's place is the undoped film's O site that is left over when the others are paired with the doped film's anions. Those often move so that two or more sites share the vacancy, and another of them, a few Å away, could then as well have been given.", "with_the_dopants": {"in the top layer": {"search": "PET-MAD relaxed 871 starts, of which 1 left the phase, and r²SCAN+rVV10 relaxed 3. Of PET-MAD's starts, 3 came from the forms that like dopants or hosts take. The others ended +0.02 and +0.06 eV from this one.", "r²SCAN+rVV10_change_in_the_bonds_far_from_them_A": 0.02, "that_change_in_each_layer_from_the_top_A": [0.59, 0.18, 0.06, 0.03, 0.02, 0.01], "solution_energy_eV_per_La": {"r²SCAN+rVV10": -0.544, "r²SCAN": -0.503, "PBEsol": -0.525, "LDA": -0.653, "one-shot HSE06": -0.518, "methods_agree_on_the_sign": "yes"}, "change_from_the_undoped_film_in_the_top's_vacuum_over_the_bottom's_eV": {"r²SCAN+rVV10": -2.28, "r²SCAN": -2.29, "PBEsol": -2.14, "LDA": -2.15}, "the_film's_own_edges_eV": {"r²SCAN+rVV10": {"top": {"ionisation_energy": 4.81, "electron_affinity": 1.31}, "bottom": {"ionisation_energy": 7.1, "electron_affinity": 3.6}, "gap": 3.51}, "one-shot HSE06": {"top": {"ionisation_energy": 5.57, "electron_affinity": 1.11}, "bottom": {"ionisation_energy": 7.85, "electron_affinity": 3.39}, "gap": 4.46}}, "r²SCAN+rVV10_sites": [{"what": "La", "depth_under_the_top_layer_A": 0.81, "coordination": 5.8, "bond_A": 2.371, "bader_charge_e": 2.16}, {"what": "La", "depth_under_the_top_layer_A": -1.34, "distances_to_those_before_A": [5.75], "coordination": 4.6, "bond_A": 2.342, "bader_charge_e": 2.1}, {"what": "O vacancy", "depth_under_the_top_layer_A": -1.96, "distances_to_those_before_A": [5.2, 2.12]}]}, "in the second layer": {"search": "PET-MAD relaxed 872 starts, of which 5 left the phase, and r²SCAN+rVV10 relaxed 5. Of PET-MAD's starts, 4 came from the forms that like dopants or hosts take. The others ended +0.08, +0.21, +0.27 and +0.27 eV from this one.", "r²SCAN+rVV10_change_in_the_bonds_far_from_them_A": 0.05, "that_change_in_each_layer_from_the_top_A": [1.03, 0.7, 0.27, 0.06, 0.04, 0.03], "solution_energy_eV_per_La": {"r²SCAN+rVV10": 0.219, "r²SCAN": 0.164, "PBEsol": 0.216, "LDA": 0.294, "one-shot HSE06": 0.099, "methods_agree_on_the_sign": "yes"}, "change_from_the_undoped_film_in_the_top's_vacuum_over_the_bottom's_eV": {"r²SCAN+rVV10": -0.52, "r²SCAN": -0.52, "PBEsol": -0.49, "LDA": -0.5}, "the_film's_own_edges_eV": {"r²SCAN+rVV10": {"top": {"ionisation_energy": 6.58, "electron_affinity": 2.77}, "bottom": {"ionisation_energy": 7.11, "electron_affinity": 3.29}, "gap": 3.81}, "one-shot HSE06": {"top": {"ionisation_energy": 7.33, "electron_affinity": 2.27}, "bottom": {"ionisation_energy": 7.86, "electron_affinity": 2.79}, "gap": 5.07}}, "r²SCAN+rVV10_sites": [{"what": "La", "depth_under_the_top_layer_A": 1.09, "coordination": 6.1, "bond_A": 2.45, "bader_charge_e": 2.16}, {"what": "La", "depth_under_the_top_layer_A": 1.56, "distances_to_those_before_A": [4.14], "coordination": 6.6, "bond_A": 2.486, "bader_charge_e": 2.17}, {"what": "O vacancy", "depth_under_the_top_layer_A": 2.72, "distances_to_those_before_A": [4.66, 1.95]}]}, "in the middle": {"search": "PET-MAD relaxed 847 starts, of which 78 left the phase, and r²SCAN+rVV10 relaxed 3. Of PET-MAD's starts, 5 came from the forms that like dopants or hosts take. The others ended +0.03 and +0.05 eV from this one.", "r²SCAN+rVV10_change_in_the_bonds_far_from_them_A": 0.05, "that_change_in_each_layer_from_the_top_A": [0.03, 0.16, 0.4, 0.42, 0.25, 0.07], "solution_energy_eV_per_La": {"r²SCAN+rVV10": 0.572, "r²SCAN": 0.539, "PBEsol": 0.424, "LDA": 0.37, "one-shot HSE06": 0.446, "methods_agree_on_the_sign": "yes"}, "change_from_the_undoped_film_in_the_top's_vacuum_over_the_bottom's_eV": {"r²SCAN+rVV10": 0.51, "r²SCAN": 0.51, "PBEsol": 0.46, "LDA": 0.46}, "the_film's_own_edges_eV": {"r²SCAN+rVV10": {"top": {"ionisation_energy": 7.07, "electron_affinity": 3.72}, "bottom": {"ionisation_energy": 6.56, "electron_affinity": 3.21}, "gap": 3.35}, "one-shot HSE06": {"top": {"ionisation_energy": 7.82, "electron_affinity": 3.29}, "bottom": {"ionisation_energy": 7.31, "electron_affinity": 2.78}, "gap": 4.53}}, "r²SCAN+rVV10_sites": [{"what": "La", "depth_under_the_top_layer_A": 6.48, "coordination": 6.6, "bond_A": 2.416, "bader_charge_e": 2.15}, {"what": "La", "depth_under_the_top_layer_A": 6.24, "distances_to_those_before_A": [4.81], "coordination": 7.7, "bond_A": 2.452, "bader_charge_e": 2.15}, {"what": "O vacancy", "depth_under_the_top_layer_A": 7.5, "distances_to_those_before_A": [1.97, 4.33]}]}}, "r²SCAN+rVV10_structure_with_the_dopants_in_the_top_layer": {"cell_A": [[5.238, 0.0, 0.0], [0.0, 10.024, 0.0], [0.0, 0.0, 30.7]], "fractional_positions": {"O": "0.6122 0.7183 0.7720; 0.2327 0.9747 0.7109; 0.7523 0.9792 0.7079; 0.7269 0.4742 0.7018; 0.2273 0.4618 0.6983; 0.2382 0.7241 0.6899; 0.7349 0.7339 0.6828; 0.0826 0.2079 0.6431; 0.6063 0.3204 0.6357; 0.2740 0.9796 0.6216; 0.7621 0.0180 0.6215; 0.7762 0.5392 0.6160; 0.2446 0.4833 0.6138; 0.3840 0.7148 0.6015; 0.8941 0.7954 0.5969; 0.8971 0.2940 0.5584; 0.3813 0.2114 0.5576; 0.2510 0.9809 0.5378; 0.7723 0.0298 0.5373; 0.7601 0.5297 0.5343; 0.2790 0.4860 0.5332; 0.6404 0.7941 0.5148; 0.1467 0.7170 0.5137; 0.6347 0.2949 0.4772; 0.1423 0.2130 0.4743; 0.2769 0.9813 0.4545; 0.7535 0.0292 0.4537; 0.7773 0.5280 0.4530; 0.2538 0.4835 0.4521; 0.8890 0.7946 0.4314; 0.3886 0.7135 0.4309; 0.8932 0.2969 0.3941; 0.3922 0.2083 0.3916; 0.2488 0.9790 0.3719; 0.7491 0.5298 0.3717; 0.7755 0.0276 0.3707; 0.2758 0.4818 0.3704; 0.1248 0.7113 0.3472; 0.6231 0.7951 0.3464; 0.2061 0.2492 0.3086; 0.7059 0.2583 0.3086; 0.2188 0.9934 0.2893; 0.7202 0.5195 0.2889; 0.7378 0.0074 0.2861; 0.2418 0.5037 0.2858; 0.8022 0.2963 0.2283; 0.2973 0.2092 0.2280", "La": "0.9651 0.6043 0.7413; 0.4847 0.1357 0.6712", "Zr": "0.5055 0.8392 0.7252; 0.9946 0.8918 0.6620; 0.9705 0.3934 0.6529; 0.5475 0.8853 0.5793; 0.5507 0.3869 0.5733; 0.9778 0.8916 0.4949; 0.9849 0.3896 0.4943; 0.5487 0.3803 0.4130; 0.5481 0.8886 0.4119; 0.9732 0.8934 0.3297; 0.9764 0.4169 0.3262; 0.4853 0.3498 0.2583", "Hf": "0.4765 0.5788 0.6599; 0.0439 0.1144 0.5803; 0.0518 0.6272 0.5742; 0.4774 0.1165 0.4967; 0.4852 0.6201 0.4923; 0.0509 0.1236 0.4134; 0.0476 0.6203 0.4110; 0.4746 0.6131 0.3301; 0.4759 0.0951 0.3276; 0.9860 0.1563 0.2612"}}, "notes_on_the_results": {"doubts": ["With the host's own atoms put back, the film with the dopants in the second layer relaxes in PET-MAD to 1.29 eV over the undoped film, so its values probably include a lasting rearrangement of the host.", "With the dopants in the top layer, a film of the same atoms with flat faces lies 0.54 eV a cell lower in r²SCAN+rVV10, so the values there hold only while the faces stay grooved.", "With the dopants in the second layer, a film of the same atoms with flat faces lies 0.6 eV a cell lower in r²SCAN+rVV10, so the values there hold only while the faces stay grooved."]}, "run_times": ["a crystal's r²SCAN+rVV10 relaxation in VASP, with steps from PET-MAD, 2 runs (12 to 24 atoms): 473 to 538 s each on 16 vCPUs (AMD EPYC).", "a search of the faces with the learned potential PET-MAD, 6 runs (72 atoms): 213 to 472 s each on 16 vCPUs (AMD EPYC, Intel Xeon).", "a film's r²SCAN+rVV10 relaxation in VASP, with steps from PET-MAD, 17 runs (71 to 72 atoms): 816 to 3,364 s each on 16 vCPUs (AMD EPYC, Intel Xeon).", "relaxations with the learned potential PET-MAD, 4 runs (72 atoms): 51 to 101 s each on 8 vCPUs (AMD EPYC, Intel Xeon).", "a search of the dopants' sites with the learned potential PET-MAD, 12 runs (71 atoms): 270 to 423 s each on 32 vCPUs (AMD EPYC, Intel Xeon).", "a search of the dopants' sites with the learned potential PET-MAD, 3 runs (71 atoms): 86 to 136 s each on 8 vCPUs (Intel Xeon).", "a film's single points in VASP, in r²SCAN+rVV10, r²SCAN, PBEsol and the LDA, with Bader's charges by critic2, 4 runs (71 to 72 atoms): 1,581 to 3,406 s each on 16 vCPUs (AMD EPYC).", "a film's one-shot HSE06 single point in VASP, after one in r²SCAN+rVV10, 4 runs (71 to 72 atoms): 1,462 to 3,128 s each on 32 vCPUs (AMD EPYC, Intel Xeon).", "a crystal's single points in VASP, in r²SCAN+rVV10, r²SCAN, PBEsol and the LDA, with Bader's charges by critic2, 2 runs (5 to 24 atoms): 186 to 455 s each on 8 vCPUs (AMD EPYC).", "a crystal's one-shot HSE06 single point in VASP, after one in r²SCAN+rVV10 (24 atoms): 337 s on 16 vCPUs (AMD EPYC).", "a crystal's r²SCAN+rVV10 relaxation in VASP, with steps from PET-MAD (5 atoms): 461 s on 8 vCPUs (AMD EPYC).", "a crystal's one-shot HSE06 single point in VASP, after one in r²SCAN+rVV10, 2 runs (5 to 12 atoms): 135 to 155 s each on 8 vCPUs (AMD EPYC).", "a crystal's single points in VASP, in r²SCAN+rVV10, r²SCAN, PBEsol and the LDA, with Bader's charges by critic2 (12 atoms): 176 s on 16 vCPUs (AMD EPYC)."]}